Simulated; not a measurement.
{"formula": "Ba2NiGa", "space_group": "R3m", "property": "plasma frequency and Fermi velocity", "method": {"name": "r²SCAN+rVV10", "program": "The DFT code and BoltzTraP2 26.3.1", "known_error": "In our tests on 28 metals, its plasma frequencies missed the measured ones by 13% in the median and were mostly too high, most of all in the magnets Fe and FeSn, at 1.7 and 2.6 times the measured."}, "notes": ["BoltzTraP2 interpolated the bands from 4117 irreducible k-points. The sums over the Fermi surface are at 300 K, without spin–orbit coupling, averaged over magnetic domains. The plasma frequency is Drude's, unscreened. All electrons are taken to have one mean free path λ, which isn't calculated. Correlations that make electrons heavier are left out.", "These are the figures of the magnetic order that is given, and can change much with that order."], "caution": "The crystal's structure or ground state is in some doubt; see the notes after the results.", "structure": {"cell": {"a": 4.327, "c": 25.979}, "sites": [["Ba", "3a", 0, 0, 0], ["Ba", "3a", 0, 0, 0.1677], ["Ni", "3a", 0, 0, 0.4173], ["Ga", "3a", 0, 0, 0.7505]], "relaxed_in": "r²SCAN+rVV10", "starting_structure": "a calculated one from the Alexandria database"}, "values": {"plasma_frequency_eV": 2.41, "rms_fermi_velocity_1e5_m_per_s": 3.07, "resistivity_times_mean_free_path_1e-16_ohm_m2": 29.3, "lowest_plasma_frequency_eV": 1.26, "highest_plasma_frequency_eV": 2.81, "resistivity_times_mean_free_path_along_best_axis_1e-16_ohm_m2": 22.7, "resistivity_times_mean_free_path_along_worst_axis_1e-16_ohm_m2": 70.5}, "ground_state": {"method": "r²SCAN+rVV10", "program": "dft", "energy_above_hull_meV_per_atom": 44, "magnetic_order": "antiferromagnetic"}, "notes_on_the_results": {"notes": ["The plasma frequency is 2.81 eV in the ab plane and 1.26 along c, with a root mean square of 2.41. On their own k-mesh, these sums have 0.83 states per eV and atom at the Fermi level.", "The resistivity times λ is 22.7 × 10⁻¹⁶ Ω m² in the ab plane and 70.5 along c, with a harmonic mean of 29.3.", "The remaining notes are on the crystal's structure and ground state.", "Only some starts reach its moments, and DFT often gives such a metal moments that the real one lacks, so this one's may not be real.", "In its magnetic order, a distortion strains the crystal by up to 2.9% and shifts atoms by up to 0.08 Å, which is averaged out in the structure that is given."]}, "run_times": {"this_property": ["r²SCAN+rVV10 single point with band energies, 14 runs (8 atoms, 864 k-points, spin-polarised): from 1.7 min (bands at 320 k-points) to 2.7 min (bands at 824 k-points) on 16 vCPUs (AMD EPYC), summing to 31 min.", "BoltzTraP2, band interpolation and Boltzmann transport, 4 runs (8 atoms, 12 bands): from 3 s (80 irreducible k-points) to 11 s (1,510 irreducible k-points) on 4 vCPUs (Intel Xeon), summing to 21 s.", "BoltzTraP2, band interpolation and Boltzmann transport (8 atoms, 12 bands, 4,117 irreducible k-points): 1.8 min on 32 vCPUs (AMD EPYC).", "Together these used 9.2 vCPU-hours."]}}